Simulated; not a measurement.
{"formula": "CuInZrSe2S", "space_group": "Cmcm", "property": "large polarons", "method": {"name": "r²SCAN, by Fröhlich's model and Feynman's solution of it, from the band masses, the Born charges and the vibrations at Γ", "program": "dft", "known_error": "In our tests on six simple semiconductors and halides, the electrons' coupling lay within 20% of the value that follows from measurements in five (listed by Devreese, arXiv:cond-mat/0004497) and was half of it in CuCl (whose measured phonon we took from memory), and holes, edges of d or f bands and compounds of Pb, Bi or Po weren't tested."}, "notes": ["Spin–orbit coupling is left out. Where an edge is made of the levels of In or Se, other than s levels, it can change that carrier's mass severalfold, and the other values change with the mass.", "Masses are in electron masses, at the polar phonons' energy from each band edge, and α is the Fröhlich coupling. The model leaves out short-range forces, which can trap a carrier whatever its α.", "Here k is in the reciprocal vectors of the cell that is given.", "The remaining notes are on the crystal's structure and ground state.", "r²SCAN puts Cu's and Ag's filled d levels too high, so such a compound's gap is typically 0.6 to 1.1 eV too narrow, and can close."], "caution": "Some of these results are doubtful; see the notes after them.", "values": {"electron_frohlich_coupling": 1.03, "electron_polaron_binding_meV": 21, "electron_polaron_mass_m_e": 0.5, "hole_frohlich_coupling": 0.77, "hole_polaron_binding_meV": 16, "hole_polaron_mass_m_e": 0.28, "mean_longitudinal_polar_phonon_meV": 20}, "structure": {"cell": {"a": 3.806, "b": 14.279, "c": 9.879}, "sites": [["Cu", "4c", 0, 0.4661, 0.25], ["In", "4c", 0, 0.7334, 0.25], ["Zr", "4a", 0, 0, 0], ["Se", "8f", 0, 0.3688, 0.0506], ["S", "4c", 0, 0.0593, 0.25]], "relaxed_in": "r²SCAN", "starting_structure": "a calculated one from the Open Quantum Materials Database"}, "ground_state": {"method": "r²SCAN", "program": "dft", "energy_above_hull_meV_per_atom": 48, "magnetic_order": "none"}, "notes_on_the_results": {"notes": ["ε∞ is 13.61 and ε₀ is 59.7, and 1/ε∞ − 1/ε₀, as a mean over directions, is 0.0566. The longitudinal polar modes that screen most lie between 9 and 35 meV. One mean stands for them only roughly.", "Electrons, at Γ: the conductivity mass is 0.41, and α uses ⟨√m⟩² = 0.45. Summed over the polar modes, α is 1.03, and with a mean phonon of 20 meV the length √(ħ/2mω) is 20.8 Å. The polaron is bound by 20.7 meV, and its mass is 0.50. With the band's anisotropy, the coupling is taken to add to the polaron's mass as α = 1.14 would in a round band. By direction and band, the masses run from about 0.27 to 1.1 or more, so one mass stands for them only roughly.", "Holes, at Γ: the conductivity mass is 0.24, and α uses ⟨√m⟩² = 0.26. Summed over the polar modes, α is 0.77, and with a mean phonon of 20 meV the length √(ħ/2mω) is 27.0 Å. The polaron is bound by 15.8 meV, and its mass is 0.28. With the band's anisotropy, the coupling is taken to add to the polaron's mass as α = 0.86 would in a round band. By direction and band, the masses run from about 0.14 to 0.51 or more, so one mass stands for them only roughly. Another valley at a point near k = (0.05, 1, 0), 0.12 eV further from the gap, is left out.", "With so narrow a calculated gap, ε∞ and a light band's mass can be far off, and the polarons' values with them."]}, "run_times": {"this_property": ["r²SCAN DFPT Γ-point phonons, permittivity and Born charges with their ground state (12 atoms, 144 k-points, further k-points of its own for the field's response): 3.0 min on 16 vCPUs (Intel Xeon).", "r²SCAN DFPT Γ-point phonons with their ground state (12 atoms, 648 k-points): 6.1 min on 16 vCPUs (Intel Xeon).", "r²SCAN single point with band energies (12 atoms, 96 k-points, bands at 56 k-points): 18 s on 16 vCPUs (Intel Xeon).", "r²SCAN single point with band energies, 3 runs (12 atoms, 96 k-points): from 20 s (bands at 7 k-points) to 23 s (bands at 4 k-points) on 4 vCPUs (Intel Xeon), summing to 65 s.", "Together these used 2.6 vCPU-hours."]}}